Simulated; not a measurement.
{"formula": "K2BaCr2O8", "space_group": "R-3m", "property": "Seebeck coefficient against doping and temperature", "of": {"carriers": "holes"}, "method": {"name": "Boltzmann equation at a constant relaxation time, on r²SCAN's bands with spin–orbit coupling", "program": "The DFT code and BoltzTraP2 26.3.1", "known_error": "In our only tests with gaps over 1 eV in r²SCAN, on three oxides and TiCoSb, whose gaps reach 2.2 eV, it fell short of all 14 measured coefficients, typically by a third."}, "notes": ["BoltzTraP2 interpolated the bands from 45 k-points that symmetry leaves distinct, and misses further points near the edges by about 2 meV.", "Each mass is that of one parabolic band with as many holes and the same conductivity or Seebeck coefficient.", "While one sign of carrier conducts, the coefficient depends on how the relaxation time changes with energy, and not on its length. The second set of values has scattering in proportion to the density of states, which in doped crystals missed measurements by more, nearly always falling short, and sometimes had the wrong sign.", "Doping only moves the Fermi level in the static crystal's bands, which is crude at 10²¹ per cm³. Phonon drag and polarons are left out, and whether the crystal can be so doped or so heated isn't calculated.", "The remaining notes are on the crystal's structure and ground state.", "In a chromate or an alkali metal's vanadate, the gap in r²SCAN can be too wide, as four were by 15 to 23% in our tests."], "caution": "Some of these results are doubtful; see the notes after them.", "structure": {"cell": {"a": 5.698, "c": 21.536}, "sites": [["K", "6c", 0, 0, 0.2011], ["Ba", "3a", 0, 0, 0], ["Cr", "6c", 0, 0, 0.4062], ["O", "6c", 0, 0, 0.33], ["O", "18h", 0.157, 0.843, 0.5688]], "relaxed_in": "r²SCAN", "starting_structure": "a calculated one from the Materials Cloud three-dimensional crystals database, as copied in the data set Massive Atomic Diversity"}, "values": {"net_doping_per_cm3": [1e+18, 1e+19, 1e+20, 1e+21], "seebeck_coefficient_microvolt_per_K": {"300 K": [671, 472, 276, 107], "600 K": [775, 577, 380, 195], "900 K": [840, 641, 443, 251]}, "seebeck_coefficient_with_scattering_by_density_of_states_microvolt_per_K": {"300 K": [632, 433, 236, 42], "600 K": [708, 509, 311, 117], "900 K": [768, 569, 371, 176]}, "seebeck_coefficient_by_axis_microvolt_per_K": {"a": {"300 K": [669, 471, 274, 102], "600 K": [768, 569, 372, 186], "900 K": [831, 633, 435, 242]}, "c": {"300 K": [774, 578, 397, 296], "600 K": [925, 727, 528, 326], "900 K": [932, 734, 535, 334]}}, "conductivity_over_relaxation_time_1e18_per_ohm_m_s": {"300 K": [0.0079, 0.079, 0.78, 6.3], "600 K": [0.0049, 0.049, 0.48, 4.2], "900 K": [0.0031, 0.031, 0.31, 2.8]}, "conductivity_over_relaxation_time_by_axis_1e18_per_ohm_m_s": {"a": {"300 K": [0.012, 0.12, 1.1, 9.3], "600 K": [0.007, 0.07, 0.69, 5.8], "900 K": [0.0042, 0.042, 0.42, 3.8]}, "c": {"300 K": [0.00031, 0.0031, 0.031, 0.46], "600 K": [0.0007, 0.007, 0.071, 0.8], "900 K": [0.00078, 0.0078, 0.078, 0.8]}}, "fermi_level_below_the_valence_band_top_eV": {"300 K": [-0.15, -0.09, -0.02, 0.07], "600 K": [-0.36, -0.24, -0.12, 0.01], "900 K": [-0.6, -0.42, -0.24, -0.06]}, "conductivity_mass_in_electron_masses": {"300 K": [3.6, 3.6, 3.6, 4.5], "600 K": [5.8, 5.8, 5.9, 6.8], "900 K": [9.1, 9.1, 9.2, 10]}, "seebeck_mass_in_electron_masses": {"300 K": [3.9, 3.9, 3.9, 3.9], "600 K": [4.4, 4.4, 4.4, 4.6], "900 K": [4.9, 4.9, 4.9, 4.9]}, "highest_power_factor_over_relaxation_time_1e10_W_per_m_K2_s": {"300 K": 7.9, "600 K": 16, "900 K": 18}, "doping_at_that_power_factor_per_cm3": {"300 K": 4e+20, "600 K": 1e+21, "900 K": 1e+21}, "seebeck_coefficient_at_that_power_factor_microvolt_per_K": {"300 K": 162, "600 K": 195, "900 K": 251}, "gap_of_these_bands_eV": 3.24}, "ground_state": {"method": "r²SCAN", "program": "dft", "energy_above_hull_meV_per_atom": 0, "magnetic_order": "none"}, "notes_on_the_results": {"notes": ["The bands have a gap of 3.24 eV, against a gap of 3.23 eV without spin–orbit coupling.", "Within 0.3 eV of their top, the valence bands have maxima at Γ (one valley), at the zone-boundary point k = (0, 0, 1.5) (one valley, 0.10 eV lower), at the zone-boundary point k = (0, 0, 1.5) (one valley, 0.15 eV lower), at the zone-boundary point k = (0, 0, 1.5) (one valley, 0.17 eV lower) and further off at other points. Here k is in the reciprocal axes of the conventional cell. Valleys with a barrier of under 15 meV between them count as one.", "The values without an axis are for grains of all orientations side by side. It can conduct under 5% as well along c as it does at best, so the coefficient there is of little use.", "The highest power factor is sought among the dopings of 10¹⁷ to 10²¹ per cm³ that give the coefficient the carriers' own sign, and leave the Fermi level within 0.5 eV of the gap. At 600 and 900 K it is still rising at one of those limits."]}, "run_times": {"this_property": ["r²SCAN+SOC single point with band energies, 2 runs (13 atoms, 4×4×4 k-mesh): 10 s (bands at 28 k-points) and 16 s (bands at 57 k-points) on 16 vCPUs (AMD EPYC).", "BoltzTraP2, band interpolation and Boltzmann transport (13 atoms, 12 bands, 45 irreducible k-points): 5 s on 4 vCPUs (Intel Xeon).", "BoltzTraP2, band interpolation and search for valleys (13 atoms, 12 bands, 45 irreducible k-points): 3 s on 4 vCPUs (Intel Xeon).", "Together these used 7.5 vCPU-minutes."]}}